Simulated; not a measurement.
{"formula": "PbSc2NpO8", "space_group": "Cmmm", "property": "Mössbauer parameters", "of": {"nucleus": "237Np"}, "method": {"name": "r²SCAN", "program": "dft", "known_error": "In our tests its isomer shifts missed 6 measured ones by 6 mm/s on average, of a range of 92."}, "notes": ["The parameters are for atoms at rest. They are calculated with harder PAW data than usual. Velocities are for the γ ray of 59.54 keV. The coupling is eQVzz, for the ground level's tabulated quadrupole moment Q of +3886 mb (Stone, IAEA, INDC(NDS)-0833, 2021).", "The isomer shift is against NpAl₂, from the density at the nucleus by a straight line that is fitted to the measured shifts of 6 sites. So few sites, of which only one is in a metal, make the known error itself unsure. The one of Np(VI) was missed by 16 mm/s when it was left out of the fit. We haven't compared this nucleus's calculated couplings with measured ones.", "Spin–orbit coupling is left out, which can move the gradients at and beside Pb and Np. In our tests it moved some heavy elements' by next to nothing, and Bi's in Bi₂Se₃ by over half.", "The gradients are those of the magnetic state, whose order, uneven filling of the orbitals or slight distortion can give a site a gradient or an asymmetry that the structure's symmetry forbids.", "The line was fitted to shifts from −57 to +35 mm/s, so one outside that range may be further off.", "The remaining notes are on the crystal's structure and ground state.", "A partly filled 5f shell has several states in r²SCAN, and a calculation can end in one that is up to 0.1 eV per atom above the lowest, with another gap and another ranking of the magnetic orders.", "The ground state's moments on neptunium are the spins alone, without the orbital moments that spin–orbit coupling brings. The real moments on neptunium, and their order, may be quite different, or they may vanish.", "r²SCAN puts the filled 5f levels of neptunium too high and the empty ones too low, so the real gap may be much wider than r²SCAN's, as it was by 1.5 to 2 eV in our tests of three dioxides.", "r²SCAN can choose the wrong magnetic order, or give one to a crystal that really has none."], "structure": {"cell": {"a": 6.728, "b": 6.979, "c": 6.669}, "sites": [["Pb", "2a", 0, 0, 0], ["Sc", "4l", 0, 0.5, 0.2457], ["Np", "2d", 0, 0, 0.5], ["O", "4g", 0.3078, 0, 0], ["O", "4h", 0.3004, 0, 0.5], ["O", "8n", 0, 0.1986, 0.2644]], "relaxed_in": "r²SCAN", "starting_structure": "a calculated one from the Alexandria database"}, "values": {"sites": {"Np": {"isomer_shift_mm_per_s": -62, "quadrupole_coupling_mm_per_s": null}}}, "ground_state": {"method": "r²SCAN", "program": "dft", "energy_above_hull_meV_per_atom": 41, "magnetic_order": "antiferromagnetic"}, "notes_on_the_results": {"notes": ["At Np the calculation gives a quadrupole coupling eQVzz of +48.74 mm/s, from Vzz = +24.9 along b and η = 0.72, with Vzz in 10²¹ V/m².", "No quadrupole coupling is given as a value, since the f shell may be partly filled, and this calculation can't be relied on for which of its orbitals are filled.", "No hyperfine field is given, since at Np it usually comes mostly from the 5f electrons' orbital moment, which needs spin–orbit coupling."]}, "run_times": {"this_property": ["r²SCAN single point with electric field gradients (24 atoms, 128 k-points, spin-polarised, 800 eV cutoff): 71 s on 16 vCPUs (Intel Xeon)."]}}